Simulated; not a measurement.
{"formula": "CuMgO2", "space_group": "P2_1/m", "property": "refractive index and optical absorption", "method": {"name": "r²SCAN by independent particles, moved to HSE06's gap, without excitons, local fields, phonons or spin–orbit coupling", "program": "dft", "known_error": "We have no test on magnets, and in our tests on 54 other crystals with direct gaps over 1.2 eV, it missed the refractive index measured below the gap by 3% on average."}, "notes": ["The onsets share the error of HSE06's gap. In our tests on nine magnetic oxides of copper, HSE06's gap was always wider than the measured one, by 1.4 eV on average.", "The remaining notes are on the crystal's structure and ground state.", "r²SCAN can choose the wrong magnetic order, or give one to a crystal that really has none."], "caution": "Some of these results are doubtful; see the notes after them.", "values": {"refractive_index_at_long_wavelengths": 2.06, "electronic_permittivity": 4.25, "refractive_index_at_589_nm": 2.16, "refractive_index_at_589_nm_by_polarisation": {"at 37° from a": 1.83, "at 30° from c": 2.28, "along b": 2.33}, "birefringence_at_long_wavelengths": 0.409, "birefringence_at_589_nm": 0.508, "abbe_number": 13, "onset_of_direct_absorption_at_1_per_μm_eV": 3.57, "onset_above_band_gap_eV": 0.05, "onset_of_direct_absorption_at_10_per_μm_eV": 3.72, "direct_absorption_at_589_nm_per_μm": 0, "efficiency_of_an_ideal_solar_cell_0.5_μm_thick_by_direct_absorption_percent": 1.0}, "structure": {"cell": {"a": 7.461, "b": 2.854, "c": 7.501, "beta": 97.56}, "sites": [["Cu", "2e", 0.0963, 0.25, 0.2126], ["Cu", "2e", 0.3102, 0.25, 0.942], ["Mg", "2e", 0.5437, 0.25, 0.6743], ["Mg", "2e", 0.8152, 0.25, 0.433], ["O", "2e", 0.022, 0.25, 0.6692], ["O", "2e", 0.3315, 0.25, 0.4583], ["O", "2e", 0.6106, 0.25, 0.2064], ["O", "2e", 0.763, 0.25, 0.8968]], "relaxed_in": "r²SCAN", "starting_structure": "a calculated one from the Alexandria database"}, "ground_state": {"method": "r²SCAN", "program": "dft", "energy_above_hull_meV_per_atom": 67, "magnetic_order": "antiferromagnetic"}, "notes_on_the_results": {"notes": ["Every transition is moved up by 2.27 eV, which makes the least direct gap 3.57 eV, as in HSE06. The band gap in HSE06 is 3.53 eV, and without phonons nothing is absorbed between the two.", "The transition across r²SCAN's least direct gap is weak: its Kane energy 2|p|²/m is 0.06 eV, as a mean over polarisations. That is summed over the 2 transitions within about 0.03 eV of the lowest. No transition at that point up to 3.0 eV higher has a mean Kane energy of 1 eV.", "Some polarisation reaches 1 per μm at 3.57 eV, and at 3.67 eV all of them do, a spread of 0.10 eV. The first polarisation lies along b and the last nearly perpendicular to the bc plane, 90° apart.", "Up to 11 eV, the mean ε₂, smoothed by 0.1 eV, has a peak of 7.6 at 4.3 eV.", "The shift exceeds the gap that it corrects, so the strength of the absorption near the edge is uncertain. Where that absorption is strong, the index is uncertain too, even at long wavelengths. In a magnet one shift for all transitions is crude, and those within an ion's own shell, which colour many such crystals, are missing.", "The remaining notes are on the crystal's structure and ground state.", "Another structure of this formula, one from the Materials Project in space group Cmme, lies 29 meV per atom below the crystal.", "Without a U, the gap in r²SCAN of a compound with moments on an open d shell can be several times too narrow."]}, "run_times": {"this_property": ["HSE06 single point with band energies (32 atoms, 24 k-points, bands at 7 k-points, spin-polarised): 87 s on 16 vCPUs (AMD EPYC).", "r²SCAN single point with independent-particle optics (32 atoms, 120 k-points, 242 bands, k·p interpolation between the k-points, spin-polarised): 78 s on 16 vCPUs (AMD EPYC).", "r²SCAN single point with independent-particle optics (32 atoms, 120 k-points, 1 k-point for the optics, 39 empty bands, spin-polarised): 67 s on 16 vCPUs (AMD EPYC).", "Together these used 62 vCPU-minutes."]}}